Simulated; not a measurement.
{"formula": "Ba2Au3Sn5", "space_group": "C2/c", "property": "Mössbauer parameters", "of": {"nucleus": "197Au"}, "method": {"name": "r²SCAN", "program": "dft", "known_error": "Those of linear gold(I) were 11 to 38% too small, and those of square-planar gold(III) up to 1.9 mm/s off, most of all where the measured one is near zero."}, "notes": ["Spin–orbit coupling is left out, which can move the gradients at and beside Au and Sn. In our tests it moved some heavy elements' by next to nothing, and Bi's in Bi₂Se₃ by over half.", "The line was fitted to shifts from −1.47 to +2.45 mm/s, so one outside that range may be further off."], "caution": "Some of these results are doubtful; see the notes after them.", "structure": {"cell": {"a": 13.248, "b": 13.773, "c": 6.978, "beta": 120.71}, "sites": [["Ba", "8f", 0.2493, 0.1263, 0.2566], ["Au", "4e", 0, 0.0169, 0.25], ["Au", "8f", 0.1271, 0.3748, 0.1374], ["Sn", "4e", 0, 0.2453, 0.25], ["Sn", "4e", 0, 0.5033, 0.25], ["Sn", "4e", 0, 0.7384, 0.25], ["Sn", "8f", 0.1336, 0.1134, 0.6563]], "relaxed_in": "r²SCAN", "starting_structure": "a calculated one from the Alexandria database"}, "values": {"sites": {"Au1": {"isomer_shift_mm_per_s": null, "quadrupole_splitting_mm_per_s": -0.92, "Vzz_1e21_V_per_m2": -8.56, "asymmetry": 0.32, "Vzz_axis": "at 60° to its shortest bond (to Sn)"}, "Au2": {"isomer_shift_mm_per_s": null, "quadrupole_splitting_mm_per_s": -0.48, "Vzz_1e21_V_per_m2": -4.34, "asymmetry": 0.57, "Vzz_axis": "towards a neighbouring Sn"}}}, "ground_state": {"method": "r²SCAN", "program": "dft", "energy_above_hull_meV_per_atom": 0, "magnetic_order": "none"}, "notes_on_the_results": {"notes": ["The parameters are for atoms at rest. Velocities are for the γ ray of 77.3 keV. The splitting has the sign of eQVzz, for the ground level's tabulated quadrupole moment Q of +547 mb (Stone, IAEA, INDC(NDS)-0833, 2021). A site's number counts its element's sites in the structure's order.", "At Au1 the isomer shift comes out as +2.93 mm/s.", "At Au1, a coarser mesh of k-points changes the quadrupole splitting by 0.05 mm/s.", "At Au2 the isomer shift comes out as +3.02 mm/s.", "At Au2, a coarser mesh of k-points changes the quadrupole splitting by 0.07 mm/s.", "By Löwdin's projections in the DFT code, Au1's d orbitals hold 9.66 electrons, and dxy + dx²−y² − (dxz + dyz)/2 − dz² is 0.00, with z along the axis of Vzz; Au2's d orbitals hold 9.62 electrons, and dxy + dx²−y² − (dxz + dyz)/2 − dz² is −0.01, with z along the axis of Vzz. These counts move charge from anions to cations, so they compare only between sites with like neighbours, and to about 0.03 electron. A positive imbalance makes Vzz more positive, but uneven p orbitals, which aren't counted, often outweigh it.", "The isomer shift is against a source in Pt, from the density at the nucleus by a straight line that is fitted to the measured shifts of 12 sites. It misses those by nearly a fifth of their range, so the shift isn't given as a value."]}, "run_times": {"this_property": ["r²SCAN single point with electric field gradients (20 atoms, 360 k-points): 95 s on 16 vCPUs (Intel Xeon).", "r²SCAN single point with electric field gradients on a coarser k-mesh as a check (20 atoms, 168 k-points): 1.9 min on 4 vCPUs (Intel Xeon).", "r²SCAN single point (20 atoms, 168 k-points): 37 s on 16 vCPUs (AMD EPYC).", "Together these used 43 vCPU-minutes."]}}